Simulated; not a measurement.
{"material": "amorphous Si₉₄Ti₆ oxide", "family": "silicate glasses and oxynitrides", "design": {"base": "Si", "second": "Ti", "second_percent": 6, "third": null, "third_percent": 0, "fourth": null, "fourth_percent": 0, "nitrogen": 0}, "nominal_atomic_percent": {"O": 66.67, "Si": 31.33, "Ti": 2.0}, "method": "One cell of this glass, which learned potentials quenched from the melt and DFT then relaxed. One cell's values scatter about the glass's. Springs kept the hot anions from pairing. So fast a quench leaves more disorder than a real glass has, and the composition may really crystallise or unmix. VASP then calculated the cells in r²SCAN+rVV10 at one k-point, without spin. A cell counts as relaxed if no force is over 0.15 eV/Å. A learned potential proposes how the ions follow a strain or a field, and directions in which it slides are pinned. That can leave one cell's modulus a fifth too high. The moduli are Voigt's averages, an upper bound. Neighbours are counted within 1.32 times the cation's usual distance to its three nearest anions, and their means are over the cations. The mean bond length averages each kind of bond's median. The formation energy is from the elements' crystals and molecules, whose runs had their own cutoff and k-meshes, with no correction. The electrons' responses are plain r²SCAN's. The spectrum is of independent electrons on a finer mesh, with the empty bands raised by HSE06's shift. Tauc's line is fitted where α is 30,000 to 100,000 per cm, and no gap is given where it ends well below the cells' lowest transitions. The index is at 633 nm, from ε∞ in a finite field, with that spectrum's dispersion.", "check_against_measurements": {"summary": "Against measurements on dense films and bulk glasses of oxides and oxynitrides, this method's mean error, and its root-mean-square error in a change, were: density 1% low and 5% (45 cases); Young's modulus 18% low and 21% (29 cases); index 1% high and 3% (34 cases); dielectric constant κ 3% low and 37% (76 cases); Tauc gap 13% low and 23% (31 cases, and 1 with no value). Over amorphous materials of all sorts, they were 1% high and 2% for 50 bond lengths, and 1% high and 13% for 53 coordination numbers. No formation energy or thermal conductivity was compared.", "properties": {"density": {"bar": "met", "least_change_taken_as_resolved": "12%"}, "Young's modulus": {"bar": "missed, with an error in a change of 21% (23% among films), against a bar of 11% and 64% for predicting no change", "least_change_taken_as_resolved": "26%"}, "refractive index": {"bar": "missed, with an error in a change of 4.1% among films, against a bar of 3.5% and 19% for predicting no change", "least_change_taken_as_resolved": "7%"}, "dielectric constant κ": {"bar": "missed, with an error in a change of 37% (45% among films), against a bar of 15% and 90% for predicting no change", "least_change_taken_as_resolved": "45%"}, "Tauc gap": {"bar": "missed, with an error in a change of 23%, against a bar of 9% and 39% for predicting no change", "least_change_taken_as_resolved": "26%"}, "mean bond length": {"bar": "missed, with an error in a change of 2.7% among films, against a bar of 2% and 22% for predicting no change", "least_change_taken_as_resolved": "4%"}, "mean coordination number": {"bar": "missed, with an error in a change of 13% (15% among films), against a bar of 10% and 69% for predicting no change", "least_change_taken_as_resolved": "17%"}}}, "atoms_in_the_cell": {"O": 66, "Si": 31, "Ti": 2}, "density_g_per_cm3": 2.177, "youngs_modulus_gpa": 61.986, "mean_coordination": 4.03, "mean_bond_length_angstrom": 1.632, "formation_energy_ev_per_atom": -2.992, "static_dielectric_constant": 3.898, "refractive_index": 1.473, "bulk_modulus_gpa": 40.488, "shear_modulus_gpa": 24.897, "electronic_dielectric_constant": 2.144, "hse06_gap_between_levels_at_gamma_ev": 5.526, "failures": [], "structure_from_the_learned_potential": {"cubic_cell_side_angstrom": 11.565, "positions_angstrom": {"O": [[1.295, 5.313, 7.04], [9.188, 2.517, 4.239], [2.526, 9.261, 5.706], [0.617, 2.596, 10.719], [3.27, 4.266, 5.541], [7.038, 0.501, 10.582], [2.713, 8.265, 3.21], [6.185, 7.236, 11.274], [8.052, 0.043, 3.914], [8.755, 11.446, 0.912], [6.01, 4.646, 6.666], [2.73, 10.355, 10.665], [2.326, 4.364, 3.117], [6.657, 10.667, 8.391], [5.226, 8.891, 9.529], [0.199, 9.684, 9.902], [7.372, 1.568, 8.253], [0.764, 8.572, 1.202], [2.687, 6.747, 5.271], [5.792, 4.731, 11.157], [2.253, 0.088, 6.69], [5.256, 3.527, 1.679], [2.843, 0.022, 4.128], [10.275, 2.077, 1.063], [2.49, 1.879, 9.084], [3.816, 5.902, 7.479], [2.149, 9.396, 8.284], [4.751, 9.319, 0.468], [0.261, 0.203, 5.036], [10.128, 4.119, 11.085], [1.608, 6.263, 1.229], [10.837, 4.172, 5.937], [3.16, 4.472, 0.555], [6.851, 6.712, 5.17], [9.289, 2.397, 6.829], [4.249, 0.314, 0.906], [6.185, 8.34, 7.126], [1.836, 2.261, 4.985], [9.892, 9.98, 4.716], [0.051, 0.624, 9.161], [11.275, 11.445, 0.155], [5.943, 5.892, 8.925], [11.113, 6.743, 11.098], [10.623, 5.255, 8.465], [8.512, 11.365, 6.482], [1.964, 1.708, 2.017], [10.616, 0.062, 2.731], [4.494, 3.592, 8.517], [6.041, 4.456, 4.065], [7.34, 9.329, 5.037], [7.303, 9.57, 11.183], [0.592, 9.675, 3.506], [8.181, 5.876, 10.273], [1.882, 7.825, 10.528], [4.151, 2.516, 3.724], [2.55, 10.365, 1.732], [9.381, 10.866, 10.012], [8.325, 4.608, 5.483], [6.749, 2.107, 3.069], [0.513, 3.989, 1.315], [0.39, 3.023, 8.075], [7.091, 1.778, 5.616], [4.915, 0.993, 8.982], [4.382, 10.204, 7.311], [4.838, 8.331, 4.807], [4.329, 2.59, 10.9]], "Si": [[10.995, 11.068, 10.167], [0.886, 2.024, 9.239], [5.07, 4.984, 7.927], [11.108, 10.773, 3.996], [2.721, 5.563, 6.342], [9.439, 3.442, 5.588], [1.639, 9.177, 2.417], [0.924, 7.301, 0.198], [1.924, 4.715, 1.572], [1.778, 9.306, 9.847], [5.887, 8.786, 11.014], [3.619, 10.481, 0.455], [6.802, 5.109, 5.352], [8.076, 1.332, 6.846], [2.808, 3.357, 4.3], [4.022, 2.286, 9.357], [4.621, 3.859, 0.263], [3.22, 8.168, 4.745], [11.186, 3.155, 0.288], [1.815, 0.639, 5.205], [5.576, 3.199, 3.182], [6.451, 0.549, 9.083], [5.595, 9.494, 8.083], [2.802, 10.157, 7.016], [8.418, 10.526, 5.076], [7.812, 1.615, 4.152], [6.565, 5.925, 10.413], [8.123, 10.962, 11.071], [10.236, 0.476, 1.246], [6.291, 8.185, 5.513], [11.55, 4.436, 7.393]], "Ti": [[9.99, 5.618, 10.161], [3.23, 0.791, 2.463]]}}, "structure_relaxed_by_dft": {"cubic_cell_side_angstrom": 11.554, "positions_angstrom": {"O": [[1.304, 5.302, 7.052], [9.193, 2.5, 4.226], [2.517, 9.266, 5.691], [0.62, 2.585, 10.713], [3.268, 4.267, 5.536], [7.019, 0.503, 10.578], [2.716, 8.266, 3.196], [6.161, 7.224, 11.269], [8.026, 0.034, 3.908], [8.742, 11.441, 0.924], [6.015, 4.627, 6.664], [2.718, 10.356, 10.652], [2.353, 4.361, 3.102], [6.659, 10.653, 8.386], [5.208, 8.896, 9.529], [0.198, 9.663, 9.899], [7.363, 1.574, 8.248], [0.77, 8.573, 1.185], [2.661, 6.746, 5.263], [5.817, 4.705, 11.171], [2.264, 0.107, 6.687], [5.202, 3.504, 1.691], [2.832, 0.026, 4.12], [10.27, 2.079, 1.066], [2.482, 1.866, 9.074], [3.826, 5.912, 7.459], [2.151, 9.396, 8.27], [4.73, 9.31, 0.48], [0.261, 0.196, 5.046], [10.131, 4.122, 11.061], [1.622, 6.264, 1.223], [10.842, 4.164, 5.924], [3.155, 4.47, 0.521], [6.834, 6.697, 5.167], [9.285, 2.394, 6.818], [4.239, 0.329, 0.892], [6.175, 8.319, 7.131], [1.825, 2.269, 4.979], [9.877, 9.969, 4.715], [0.046, 0.613, 9.156], [11.264, 11.425, 0.166], [5.928, 5.873, 8.933], [11.114, 6.737, 11.074], [10.605, 5.247, 8.452], [8.488, 11.356, 6.474], [2.002, 1.746, 2.036], [10.607, 0.078, 2.743], [4.469, 3.587, 8.495], [6.034, 4.448, 4.058], [7.319, 9.315, 5.038], [7.283, 9.562, 11.186], [0.587, 9.668, 3.494], [8.177, 5.885, 10.271], [1.903, 7.816, 10.513], [4.158, 2.499, 3.752], [2.548, 10.372, 1.732], [9.362, 10.857, 10.014], [8.324, 4.595, 5.465], [6.746, 2.101, 3.051], [0.521, 3.991, 1.314], [0.383, 3.012, 8.069], [7.085, 1.788, 5.602], [4.905, 0.983, 8.957], [4.386, 10.197, 7.292], [4.824, 8.319, 4.811], [4.339, 2.579, 10.876]], "Si": [[10.98, 11.047, 10.165], [0.88, 2.012, 9.231], [5.067, 4.976, 7.917], [11.095, 10.762, 4.0], [2.718, 5.563, 6.336], [9.444, 3.434, 5.571], [1.638, 9.179, 2.407], [0.935, 7.296, 0.189], [1.936, 4.714, 1.56], [1.78, 9.296, 9.831], [5.867, 8.775, 11.014], [3.607, 10.482, 0.452], [6.801, 5.095, 5.347], [8.064, 1.336, 6.839], [2.81, 3.353, 4.294], [4.013, 2.277, 9.335], [4.619, 3.845, 0.255], [3.206, 8.163, 4.737], [11.182, 3.156, 0.288], [1.811, 0.648, 5.205], [5.57, 3.187, 3.183], [6.443, 0.549, 9.074], [5.59, 9.484, 8.079], [2.804, 10.157, 7.003], [8.4, 10.509, 5.071], [7.809, 1.61, 4.137], [6.56, 5.912, 10.415], [8.105, 10.955, 11.074], [10.226, 0.478, 1.254], [6.277, 8.167, 5.516], [11.541, 4.426, 7.388]], "Ti": [[9.981, 5.62, 10.144], [3.26, 0.797, 2.469]]}}, "run_times": ["melt and quench on the learned potential PET-MAD-S 1.6 (with VASP's single points, to correct its pressure), 6 runs (99 atoms): 4,328 to 8,093 s each on 4 vCPUs (AMD EPYC).", "r²SCAN+rVV10 relaxation in VASP, 6 runs (99 atoms): 255 to 745 s each on 16 vCPUs (AMD EPYC, Intel Xeon).", "r²SCAN response to a field in VASP, 4 runs (99 atoms): 1,248 to 1,604 s each on 16 vCPUs (AMD EPYC).", "r²SCAN+rVV10 force constants in VASP, 4 runs (99 atoms): 479 to 1,087 s each on 16 vCPUs (AMD EPYC, Intel Xeon).", "r²SCAN+rVV10 elastic constants in VASP, 6 runs (99 atoms): 635 to 1,236 s each on 16 vCPUs (AMD EPYC, Intel Xeon).", "HSE06 levels in VASP, 4 runs (99 atoms): 116 to 211 s each on 16 vCPUs (AMD EPYC, Intel Xeon).", "r²SCAN optical spectrum in VASP, 4 runs (99 atoms): 381 to 643 s each on 16 vCPUs (AMD EPYC, Intel Xeon).", "r²SCAN response to a field in VASP (again, by damped steps, as the Born charges had missed their sum rule), 3 runs (99 atoms): 1,603 to 2,859 s each on 16 vCPUs (AMD EPYC)."]}